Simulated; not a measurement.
{"formula": "TiSe2", "space_group": "P-3m1", "property": "band gap", "method": {"name": "HSE06, without phonons or spin–orbit coupling", "program": "dft", "known_error": "In our tests HSE06 closed several narrow gaps, of up to 0.3 eV, and an optical one of 0.75 eV. A zero can also be false where the real crystal has a lower symmetry."}, "notes": ["The calculation keeps the crystal's symmetry, so it could miss a gap that needs orbitals or charges to order, or atoms to pair."], "caution": "The crystal's structure or ground state is in some doubt; see the notes after the results.", "structure": {"cell": {"a": 3.543, "c": 6.083}, "sites": [["Ti", "1a", 0, 0, 0], ["Se", "2d", "1/3", "2/3", 0.2501]], "relaxed_in": "r²SCAN+rVV10", "starting_structure": "a measured one from the Crystallography Open Database"}, "values": {"band_gap_eV": 0.0}, "measured": ["The measured band gap is 0.074 eV, an indirect gap, above the charge-density-wave transition, at 300 K, by angle-resolved photoemission, on a single crystal, taken here to be of the form with space group P-3m1 (Watson et al., arXiv:1808.07141, 2018).", "A measured gap includes the effects of vibrations and of spin–orbit coupling, which usually narrow it, and an optical one is lower again by the exciton's binding. Where the gap is indirect, a value that isn't said to be direct or indirect may be the lowest direct gap.", "Measured: band gap 0.07 eV (1T, normal state (1x1x1), 300 K, earlier equilibrium experiments).", "Measured: band gap 0.07 eV."], "ground_state": {"method": "r²SCAN+rVV10", "program": "dft", "energy_above_hull_meV_per_atom": 0, "band_gap_eV": 0.0, "magnetic_order": "none"}, "notes_on_the_results": {"notes": ["The valence and conduction bands overlap, by at least 0.06 eV.", "The remaining notes are on the crystal's structure and ground state.", "Only estimates put some other structures of this formula higher, so one may still be lower. They rest on stored DFT results in the DFT code's r²SCAN, shifted by a fit to the scale of the DFT code's r²SCAN+rVV10. Only the shift depends on structures that a learned potential relaxed."]}, "run_times": {"this_property": ["HSE06 single point, 2 runs (3 atoms, 288 k-points): 9 to 16 s each on 16 vCPUs."]}}